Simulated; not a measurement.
{"step": "MoCp2Cl* + Zn(C2H5)2Cl* → Mo(C2H5)Cp2Cl* + Zn(C2H5)Cl*", "abbreviations": {"Cp": "cyclopentadienyl, C5H5"}, "face": "Mo(110)", "about": "Part of a network of reactions for the thermal atomic layer deposition of Mo on itself. The slab was cut from the crystal at rev-vdW-DF2's lattice (a = 3.149 Å), and is 6.7 Å thick, with its lowest 50% of atoms held. In rev-vdW-DF2's tests of this slab with Cl, CO and an adatom, a finer k-mesh than the energies' moved an energy of adsorption by up to 0.03 eV (1.5%), a wider cell (where the site was the same) by 0.02 eV (0.8%), and more held layers by 0.02 eV (0.9%), where the percentages are of those energies' mean size. ", "method": "Plane-wave PAW DFT in our DFT code. rev-vdW-DF2 made the structures and vibrations, from starts that learned potentials proposed, and r²SCAN+rVV10, optB88-vdW and RPBE are single points on those structures. optB88-vdW is close kin to rev-vdW-DF2, so their agreement shows little, and RPBE has no dispersion, so it binds large fragments too weakly. A star marks what is adsorbed. Each fragment is alone in its cell on a clean face, where a film that grows is crowded and rough. Energies are electronic, with no zero-point energy unless they say so. The slab is Mo100, with its lowest 50 atoms held, in a cell of 1.75 nm² by 25 Å, with a dipole correction. Its k-mesh is 2×2 shifted for structures and 3×3 for energies, which are extrapolated from a Gaussian smearing of 0.2 eV. Each energy had a search for lower electronic states. rev-vdW-DF2's also tested for a magnet, and the other methods have spin only where it found one. Reactants and products are each at their lowest found, and apart, from runs that aren't among those timed here.", "search": "The learned potential PET-MAD began 36 scans and 80 guesses with the bonds half made, and refined the lowest.", "known_errors": ["Against 9 binding energies of H, O and small molecules on Ru, Rh and Ir, derived from measurements, the mean absolute error was 0.33 eV (29% of the mean size) in rev-vdW-DF2, 0.49 (43%) in r²SCAN+rVV10, 0.33 (29%) in optB88-vdW and 0.29 (25%) in RPBE. In rev-vdW-DF2, all of them were too strong. RPBE's error is mostly that of NH₃ and two alkanes, which it binds too weakly or not at all. In rev-vdW-DF2, 7 differences between them of over 0.2 eV (0.61 on average) were 25% off, and 100% had the right sign. So rev-vdW-DF2 missed our pass mark (0.2 eV and 25%, with differences under 50% off and 85% right in sign). Trends between faces are barely tested. No measured case had a halogen, a precursor or a large ligand, or was on Mo or a compound.", "In all 26 whole reactions that were checked against tabulated enthalpies (of metal halides, carbonyls and RuO₄), all four methods put the way from the gaseous precursor to the film too far uphill, by a mean 1.6 to 1.9 eV a molecule (47% to 57% of the mean size). Their spread doesn't show this error, and how it's shared among the steps is unknown.", "A random 162 steps were searched again on PET-MAD alone, about three times as hard and from another seed. In rev-vdW-DF2 its top was over 0.1 eV lower (about 14% of a typical barrier) in 24, and that much higher in 11. Only 10 of the lower ones were converged saddles that lead to the products, and those were at most 0.5 eV lower.", "As a test of the program alone, VASP made r²SCAN+rVV10 single points on the same structures for 1099 steps of smaller fragments without spin. Its barriers differed from our DFT code's by a mean 0.004 eV (0.6% of their mean size), and by at most 0.03."], "outcome": "Its barrier is unknown, which doesn't show that the step is slow. The search with the potential found no path from these reactants to these products.", "notes": ["Zn(C2H5)2Cl* has no energy, as it relaxed to Zn(C2H5)* + C2H5* + Cl*.", "Zn(C2H5)Cl* has no energy, as it relaxed to Zn(C2H5)* + Cl*.", "Whatever has over nine atoms other than H is in a wider cell than the rest. Each energy is taken against its own cell's clean slab."], "doubts": ["Some of these results are doubtful; see the notes after them."], "notes_on_the_results": {"doubts": ["MoCp2Cl* has a ring that lies on the slab, and holds its Mo by only one carbon, so it's well on the way to splitting.", "Mo(C2H5)Cp2Cl* has a ring that lies on the slab, and holds its Mo by only one carbon, so it's well on the way to splitting."]}, "run_times": ["a search for a fragment's poses with the learned potential PET-MAD (122 atoms): 1,676 s on 16 vCPUs (AMD EPYC).", "a search for a step's saddles with the learned potential PET-MAD (138 atoms): 2,366 s on 16 vCPUs (Intel Xeon)."]}